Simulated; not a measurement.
{"formula": "Fr3Sb2Cl9", "space_group": "P-3m1", "property": "electric field gradients and quadrupole couplings", "method": {"name": "r²SCAN+rVV10", "program": "dft", "known_error": "In our tests on 74 crystals, 83 quadrupole couplings of various elements lay typically 10% from the measured ones, and within 25% four times in five, though small ones can be far off."}, "notes": ["The gradients are for atoms at rest. Vzz is the tensor's principal value of largest size. A coupling is the size of eQVzz/h, for the isotope's tabulated quadrupole moment Q (Stone, IAEA, INDC(NDS)-0833, 2021). A site's number counts its element's sites in the structure's order.", "Spin–orbit coupling is left out, which can move the gradients at and beside Sb. In our tests it moved some heavy elements' by next to nothing, and Bi's in Bi₂Se₃ by over half.", "We haven't compared a gradient at Fr1 and Fr2 with measurement, so the known error doesn't cover it.", "The remaining notes are on the crystal's structure and ground state.", "Nearly all the compounds of Fr from which the hull is built are copies of like elements' compounds, so a missing competing phase is likelier than usual.", "The gap of a halide in r²SCAN+rVV10 is typically 25 to 35% too narrow, by our tests.", "With spin–orbit coupling a gap in r²SCAN+rVV10 is usually too narrow, so it needn't be nearer the real one than the gap without."], "structure": {"cell": {"a": 7.572, "c": 9.296}, "sites": [["Fr", "1a", 0, 0, 0], ["Fr", "2d", "1/3", "2/3", 0.3303], ["Sb", "2d", "1/3", "2/3", 0.8114], ["Cl", "3e", 0.5, 0, 0], ["Cl", "6i", 0.1732, 0.8268, 0.6636]], "relaxed_in": "r²SCAN+rVV10", "starting_structure": "a guess, made by putting other elements into another crystal's structure, with its cell estimated from like compounds, by learned potentials and a fit to DFT's volumes"}, "values": {"sites": {"Fr1": {"Vzz_1e21_V_per_m2": 1.3, "asymmetry": 0.0}, "Fr2": {"Vzz_1e21_V_per_m2": -0.74, "asymmetry": 0.0}, "Sb": {"Vzz_1e21_V_per_m2": -5.74, "asymmetry": 0.0, "isotope": "121Sb", "quadrupole_coupling_size_MHz": 75.3, "highest_NQR_line_MHz": 22.6}, "Cl1": {"Vzz_1e21_V_per_m2": 11.2, "asymmetry": 0.04, "Vzz_axis": "towards a neighbouring Sb", "isotope": "35Cl", "quadrupole_coupling_size_MHz": 22.1, "highest_NQR_line_MHz": 11.1}, "Cl2": {"Vzz_1e21_V_per_m2": 13.6, "asymmetry": 0.01, "Vzz_axis": "towards a neighbouring Sb", "isotope": "35Cl", "quadrupole_coupling_size_MHz": 26.8, "highest_NQR_line_MHz": 13.4}}}, "ground_state": {"method": "r²SCAN+rVV10", "program": "dft", "energy_above_hull_meV_per_atom": 0, "magnetic_order": "none"}, "notes_on_the_results": {"notes": ["By Löwdin's projections, Cl1's p orbital along the axis of Vzz holds 1.69 electrons, and the two across it 1.94 each on average; Cl2's p orbital along the axis of Vzz holds 1.64 electrons, and the two across it 1.93 each on average. These counts move charge from anions to cations, so they compare only between sites with like neighbours, and to about 0.03 electron. In our tests such counts followed large changes of a gradient, but not always those of about 10%."]}, "run_times": {"this_property": ["r²SCAN+rVV10 single point with electric field gradients (14 atoms, 100 k-points): 53 s on 4 vCPUs (Intel Xeon).", "r²SCAN+rVV10 single point (14 atoms, 100 k-points): 69 s on 4 vCPUs (Intel Xeon).", "Together these used 8.1 vCPU-minutes."]}}